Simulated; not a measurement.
{"formula": "Ta5Nb2W", "space_group": "Pbam", "property": "electric field gradients and quadrupole couplings", "method": {"name": "r²SCAN", "program": "dft", "known_error": "In our tests on 74 crystals, 83 quadrupole couplings of various elements lay typically 10% from the measured ones, and within 25% four times in five, though small ones can be far off."}, "notes": ["The gradients are for atoms at rest. Vzz is the tensor's principal value of largest size. A coupling is the size of eQVzz/h, for the isotope's tabulated quadrupole moment Q (Stone, IAEA, INDC(NDS)-0833, 2021). A site's number counts its element's sites in the structure's order.", "Spin–orbit coupling is left out, which can move the gradients at and beside Ta and W. In our tests it moved some heavy elements' by next to nothing, and Bi's in Bi₂Se₃ by over half.", "We haven't compared a gradient at W with measurement, so the known error doesn't cover it."], "caution": "Some of these results are doubtful; see the notes after them.", "structure": {"cell": {"a": 5.59, "b": 10.927, "c": 4.676}, "sites": [["Ta", "2a", 0, 0, 0], ["Ta", "4g", 0.1461, 0.2535, 0], ["Ta", "4h", 0.1586, 0.6128, 0.5], ["Nb", "4h", 0.157, 0.8705, 0.5], ["W", "2c", 0, 0.5, 0]], "relaxed_in": "r²SCAN", "starting_structure": "a calculated one from the Alexandria database"}, "values": {"sites": {"Ta1": {"Vzz_1e21_V_per_m2": -4.43, "asymmetry": 0.06, "isotope": "181Ta", "quadrupole_coupling_size_MHz": 340, "highest_NQR_line_MHz": 72.8}, "Ta2": {"Vzz_1e21_V_per_m2": -1.9, "asymmetry": 0.31, "isotope": "181Ta", "quadrupole_coupling_size_MHz": 145, "highest_NQR_line_MHz": 30.9}, "Ta3": {"Vzz_1e21_V_per_m2": -13.7, "asymmetry": 0.49, "isotope": "181Ta", "quadrupole_coupling_size_MHz": 1052, "highest_NQR_line_MHz": 220}, "Nb": {"Vzz_1e21_V_per_m2": -4.79, "asymmetry": 0.58, "Vzz_axis": "along c", "isotope": "93Nb", "quadrupole_coupling_size_MHz": 37.1, "highest_NQR_line_MHz": 6.01}, "W": {"Vzz_1e21_V_per_m2": 4.13, "asymmetry": 0.34}}}, "ground_state": {"method": "r²SCAN", "program": "dft", "energy_above_hull_meV_per_atom": 64, "magnetic_order": "none"}, "notes_on_the_results": {"notes": ["By Löwdin's projections, Nb's d orbitals hold 4.48 electrons, and dxy + dx²−y² − (dxz + dyz)/2 − dz² is 0.00, with z along the axis of Vzz. These counts move charge from anions to cations, so they compare only between sites with like neighbours, and to about 0.03 electron. A positive imbalance makes Vzz more positive, but uneven p orbitals, which aren't counted, often outweigh it.", "At Ta1, Ta2, Ta3 and W, a coarser mesh of k-points may change the gradient by up to a quarter, or by 0.04 × 10²¹ V/m² where it is small."]}, "run_times": {"this_property": ["r²SCAN single point with electric field gradients, 2 runs (16 atoms): 26 s (640 k-points) and 30 s (336 k-points) on 16 vCPUs (Intel Xeon).", "r²SCAN single point (16 atoms, 336 k-points): 28 s on 16 vCPUs (Intel Xeon).", "Together these used 22 vCPU-minutes."]}}